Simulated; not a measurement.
{"material": "amorphous Si₅₁H₂₉B₁₃O₇ at 1.870 g/cm³", "family": "covalent amorphous films", "design": {"base": "Si", "second": "O", "second_percent": 7, "third": "H", "third_percent": 29, "fourth": "B", "fourth_percent": 13, "packing": 85}, "nominal_atomic_percent": {"B": 13.0, "H": 29.0, "O": 7.0, "Si": 51.0}, "method": "One cell of this glass, which learned potentials quenched from the melt and DFT then relaxed. One cell's values scatter about the glass's. Springs hindered gas molecules from forming while it was hot, and O from bonding to C or H. The density is an input. So fast a quench leaves far more dangling bonds than a real film has, and the composition may really crystallise or unmix. VASP then calculated the cells in r²SCAN+rVV10 at one k-point, without spin. A cell counts as relaxed if no force is over 0.15 eV/Å. A learned potential proposes how the ions follow a strain or a field, and directions in which it slides are pinned. That can leave one cell's modulus a fifth too high. The moduli are Voigt's averages, an upper bound. Neighbours are counted within 0.4 Å of the sum of their covalent radii but not across four-membered rings, and their means are over the atoms other than hydrogen. The mean bond length averages each kind of bond's median, and leaves out bonds to hydrogen. The formation energy is from the elements' crystals and molecules, whose runs had their own cutoff and k-meshes, with no correction. The electrons' responses are plain r²SCAN's. The spectrum is of independent electrons on a finer mesh, with the empty bands raised by HSE06's shift. The index is at 633 nm, from ε∞ in a finite field, with that spectrum's dispersion. A defect's absorption can pull a cell's index below √ε∞.", "check_against_measurements": {"summary": "Against measurements on deposited films, at their measured densities, this method's mean error, and its root-mean-square error in a change, were: Young's modulus 15% high and 31% (9 cases, and 4 with no value); index 31% high and 76% (10 cases, and 7 with no value); dielectric constant κ 4% low and 23% (13 cases, and 1 with no value). Over amorphous materials of all sorts, they were 1% high and 2% for 50 bond lengths, and 1% high and 13% for 53 coordination numbers. The index did no better than predicting no change. No formation energy or thermal conductivity was compared.", "properties": {"Young's modulus": {"bar": "missed, with an error in a change of 31%, against a bar of 22% and 143% for predicting no change", "least_change_taken_as_resolved": "37%"}, "dielectric constant κ": {"bar": "missed, with an error in a change of 23%, against a bar of 15% and 40% for predicting no change", "least_change_taken_as_resolved": "27%"}, "mean bond length": {"bar": "missed, with an error in a change of 2.7% among films, against a bar of 2% and 22% for predicting no change", "least_change_taken_as_resolved": "4%"}, "mean coordination number": {"bar": "missed, with an error in a change of 13% (15% among films), against a bar of 10% and 69% for predicting no change", "least_change_taken_as_resolved": "17%"}}, "failed": {"refractive index": "an error in a change of 76%, against a bar of 3.5% and 18% for predicting no change"}}, "caution": "Some of these results are doubtful; see the notes after them.", "atoms_in_the_cell": {"B": 16, "H": 36, "O": 9, "Si": 64}, "density_g_per_cm3": 1.87, "youngs_modulus_gpa": 54.119, "mean_coordination": 3.888, "mean_bond_length_angstrom": 2.179, "formation_energy_ev_per_atom": -0.095, "pressure_gpa": 0.445, "bulk_modulus_gpa": 37.592, "shear_modulus_gpa": 21.475, "hse06_gap_between_levels_at_gamma_ev": 0.679, "failures": ["It gave no response to a field. Its ε∞ was very uneven or far too large, as a level in the gap can make it, and is left out."], "structure_from_the_learned_potential": {"cubic_cell_side_angstrom": 12.407, "positions_angstrom": {"B": [[1.493, 3.428, 2.212], [11.219, 5.116, 12.393], [11.755, 4.353, 11.084], [4.34, 8.994, 1.424], [5.007, 7.405, 1.374], [12.019, 2.962, 3.631], [3.203, 2.132, 7.91], [2.687, 11.767, 3.015], [1.198, 1.271, 3.178], [6.035, 8.842, 1.117], [5.486, 10.149, 2.18], [4.839, 10.723, 9.397], [3.71, 7.697, 2.472], [2.374, 2.464, 6.468], [3.28, 4.043, 0.574], [4.537, 6.92, 9.838]], "H": [[1.078, 6.197, 3.952], [4.228, 12.32, 4.997], [9.319, 1.623, 2.269], [2.639, 1.333, 8.618], [3.931, 10.739, 8.605], [2.666, 7.146, 2.354], [2.336, 4.806, 8.425], [7.459, 5.107, 5.21], [2.203, 1.632, 5.607], [2.777, 7.607, 0.078], [4.888, 6.553, 0.556], [5.444, 11.288, 1.845], [4.327, 7.704, 10.729], [2.159, 11.7, 9.4], [4.448, 4.584, 7.629], [2.567, 6.135, 6.447], [9.098, 5.323, 10.346], [6.542, 12.071, 0.047], [5.831, 5.85, 6.718], [1.63, 6.205, 10.884], [3.635, 9.473, 0.595], [0.322, 4.608, 10.439], [2.524, 9.273, 5.837], [7.97, 1.698, 0.315], [3.656, 3.965, 3.86], [12.207, 4.197, 12.393], [3.766, 7.055, 8.917], [6.448, 9.098, 0.033], [1.341, 9.885, 1.397], [8.531, 12.08, 1.46], [4.216, 0.183, 12.328], [0.707, 10.553, 4.783], [1.448, 0.858, 0.084], [4.154, 7.739, 6.104], [3.472, 12.264, 2.266], [4.585, 10.178, 10.435]], "O": [[1.549, 12.4, 3.393], [2.828, 10.538, 3.542], [0.337, 3.849, 2.873], [2.12, 4.236, 1.329], [3.406, 4.768, 11.847], [0.004, 1.656, 3.726], [1.805, 3.682, 6.172], [4.232, 3.18, 1.01], [1.951, 2.149, 2.447]], "Si": [[9.527, 7.863, 9.059], [6.328, 10.185, 6.143], [8.424, 4.323, 7.851], [0.242, 7.403, 4.199], [5.046, 4.482, 3.868], [1.687, 5.089, 7.011], [8.963, 6.681, 3.439], [8.506, 3.957, 10.159], [6.989, 1.581, 4.687], [10.998, 7.794, 2.612], [7.31, 9.581, 2.694], [10.679, 0.954, 11.765], [5.819, 2.739, 0.661], [8.688, 9.977, 8.265], [10.5, 10.733, 6.923], [5.719, 0.11, 9.596], [10.813, 1.906, 8.3], [10.016, 11.242, 4.689], [1.127, 9.265, 5.362], [11.3, 8.992, 11.956], [4.075, 9.475, 3.42], [9.593, 4.434, 0.898], [0.841, 11.295, 9.938], [10.819, 10.21, 2.677], [5.507, 0.018, 5.757], [8.024, 6.664, 7.697], [10.593, 2.831, 10.415], [9.312, 2.079, 0.843], [6.845, 2.714, 6.887], [5.57, 0.65, 11.922], [6.282, 9.704, 8.426], [11.404, 12.041, 8.645], [6.177, 4.693, 5.851], [10.562, 3.809, 6.967], [11.056, 7.097, 5.863], [8.221, 9.709, 4.908], [1.506, 7.343, 11.816], [5.09, 8.421, 5.164], [9.231, 1.055, 5.019], [8.755, 7.499, 5.587], [5.061, 1.357, 7.73], [0.364, 12.343, 12.047], [0.6, 8.97, 10.403], [7.127, 7.208, 1.991], [9.144, 9.811, 11.668], [11.903, 5.663, 7.502], [0.024, 10.478, 1.024], [3.757, 3.822, 8.708], [9.709, 11.726, 10.373], [8.899, 10.64, 1.428], [11.842, 6.941, 0.531], [6.561, 4.333, 11.497], [4.483, 5.064, 10.587], [6.382, 7.506, 9.251], [5.257, 6.752, 3.428], [8.777, 1.196, 7.35], [11.912, 8.948, 6.961], [6.722, 3.162, 2.891], [8.859, 4.377, 3.131], [10.272, 3.214, 4.647], [11.845, 7.648, 8.85], [7.914, 5.984, 0.095], [7.938, 12.174, 8.997], [8.132, 7.792, 10.911]]}}, "structure_relaxed_by_dft": {"cubic_cell_side_angstrom": 12.407, "positions_angstrom": {"B": [[1.47, 3.471, 2.172], [11.208, 5.148, 12.352], [11.725, 4.378, 11.021], [4.323, 8.97, 1.514], [5.007, 7.366, 1.482], [11.992, 2.932, 3.581], [3.197, 2.171, 7.902], [2.807, 11.886, 3.1], [1.165, 1.259, 3.006], [6.009, 8.803, 1.107], [5.503, 10.161, 2.125], [4.768, 10.748, 9.366], [3.741, 7.71, 2.625], [2.361, 2.471, 6.46], [3.258, 4.111, 0.564], [4.531, 7.005, 9.875]], "H": [[1.079, 6.111, 3.838], [4.236, 12.257, 5.063], [9.264, 1.641, 2.238], [2.617, 1.413, 8.649], [3.878, 10.786, 8.546], [2.681, 7.176, 2.549], [2.345, 4.901, 8.424], [7.627, 5.009, 5.19], [2.156, 1.641, 5.6], [2.754, 7.537, 0.186], [4.861, 6.471, 0.71], [5.416, 11.251, 1.666], [4.412, 7.778, 10.804], [2.18, 11.773, 9.432], [4.469, 4.661, 7.609], [2.531, 6.147, 6.342], [9.051, 5.315, 10.315], [6.511, 12.104, 0.049], [5.98, 5.788, 6.743], [1.584, 6.197, 10.946], [3.555, 9.404, 0.712], [0.255, 4.662, 10.324], [2.512, 9.22, 5.732], [7.918, 1.72, 0.251], [3.705, 3.952, 4.015], [12.208, 4.232, 12.318], [3.736, 7.201, 8.977], [6.411, 9.012, 0.004], [1.369, 9.898, 1.403], [8.567, 12.111, 1.458], [4.151, 0.21, 12.33], [0.703, 10.414, 4.579], [1.39, 0.892, 0.06], [4.16, 7.788, 6.159], [3.709, 0.117, 2.652], [4.528, 10.157, 10.39]], "O": [[1.543, 12.382, 3.188], [2.936, 10.627, 3.578], [0.324, 3.857, 2.871], [2.1, 4.316, 1.321], [3.372, 4.782, 11.801], [12.353, 1.609, 3.534], [1.787, 3.701, 6.17], [4.224, 3.273, 1.04], [1.925, 2.178, 2.337]], "Si": [[9.556, 7.832, 9.058], [6.41, 10.212, 6.193], [8.445, 4.31, 7.831], [0.229, 7.28, 4.179], [5.101, 4.455, 3.93], [1.673, 5.12, 6.98], [8.945, 6.641, 3.422], [8.46, 3.937, 10.144], [6.985, 1.547, 4.672], [10.982, 7.766, 2.626], [7.306, 9.598, 2.667], [10.629, 0.937, 11.751], [5.781, 2.782, 0.658], [8.692, 9.938, 8.205], [10.535, 10.704, 6.909], [5.666, 0.138, 9.631], [10.762, 1.853, 8.332], [10.017, 11.198, 4.671], [1.105, 9.174, 5.275], [11.342, 9.011, 11.958], [4.169, 9.561, 3.48], [9.596, 4.434, 0.857], [0.874, 11.3, 9.95], [10.823, 10.185, 2.673], [5.515, 0.008, 5.805], [8.035, 6.653, 7.698], [10.551, 2.836, 10.425], [9.259, 2.092, 0.803], [6.882, 2.596, 6.911], [5.517, 0.677, 11.946], [6.244, 9.714, 8.467], [11.403, 11.981, 8.674], [6.347, 4.644, 5.862], [10.602, 3.763, 6.985], [11.069, 7.014, 5.856], [8.228, 9.652, 4.872], [1.49, 7.335, 11.886], [5.123, 8.434, 5.227], [9.232, 1.0, 4.998], [8.779, 7.441, 5.573], [5.031, 1.363, 7.753], [0.329, 12.337, 12.045], [0.65, 8.976, 10.423], [7.126, 7.195, 1.986], [9.176, 9.792, 11.687], [11.893, 5.666, 7.557], [0.04, 10.475, 1.047], [3.736, 3.898, 8.664], [9.687, 11.689, 10.369], [8.907, 10.663, 1.426], [11.801, 6.966, 0.547], [6.526, 4.348, 11.454], [4.454, 5.119, 10.562], [6.407, 7.503, 9.291], [5.294, 6.736, 3.526], [8.761, 1.11, 7.329], [11.917, 8.904, 6.906], [6.739, 3.147, 2.879], [8.891, 4.333, 3.108], [10.282, 3.175, 4.654], [11.887, 7.695, 8.852], [7.878, 5.966, 0.097], [7.882, 12.12, 9.02], [8.177, 7.772, 10.921]]}}, "notes_on_the_results": {"known_limit": "A later test found that the cells of amorphous Si₅₁H₂₉B₁₃O₇ at 1.870 g/cm³ (a packing of 85) have partly unmixed. On average, Si is 80% of the atoms in a cell's richer half and 28% in the other, where a random mix would give about 58% and 44%. The means over the cells may therefore depend on their size, and needn't be a uniform film's. "}, "run_times": ["melt and quenches on learned NEPs in LAMMPS, and an anneal on PET-MAD-S 1.6, 6 runs (123 to 128 atoms): 5,357 to 6,788 s each on 4 vCPUs (AMD EPYC).", "r²SCAN+rVV10 relaxation in VASP, 6 runs (123 to 128 atoms): 951 to 1,667 s each on 16 vCPUs (AMD EPYC, Intel Xeon).", "r²SCAN response to a field in VASP, 4 runs (123 to 125 atoms): 1,006 to 3,491 s each on 16 vCPUs (AMD EPYC, Intel Xeon).", "r²SCAN+rVV10 force constants in VASP, 4 runs (123 to 125 atoms): 722 to 1,091 s each on 16 vCPUs (AMD EPYC, Intel Xeon).", "r²SCAN+rVV10 elastic constants in VASP, 6 runs (123 to 128 atoms): 1,241 to 2,057 s each on 16 vCPUs (AMD EPYC, Intel Xeon).", "HSE06 levels in VASP, 4 runs (123 to 125 atoms): 127 to 192 s each on 16 vCPUs (AMD EPYC).", "r²SCAN optical spectrum in VASP, 4 runs (123 to 125 atoms): 484 to 984 s each on 16 vCPUs (AMD EPYC, Intel Xeon)."]}